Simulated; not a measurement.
{"material": "V on InGaP₂(001)", "family": "semiconductors under one contact", "design": {"semiconductor": "InGaP2", "face": "(001)", "contact": "V"}, "name": "V on InGaP₂(001)", "semiconductor": "InGaP2", "semiconductor_face": "(001)", "contact": "V", "contact_structure": "bcc", "contact_space_group": "Im-3m", "spin": "none, so any magnetic order is left out", "terminating_element": null, "segregated_element": null, "method": "Periodic cells of alternating semiconductor and contact, each with two interfaces and its own orientation of the contact, which takes the strain. The learned potential PET-MAD chose each cell's endings and arrangement. Our DFT code then relaxed all but the semiconductor's middle in r²SCAN (PAW, 480 eV). A barrier joins r²SCAN's Fermi level to the bulk's HSE06 band edges through the electrostatic potential in that middle, with spin–orbit coupling in the valence edge. It and the interface energy are means of the cell's two interfaces. The interface energy is against the bulk semiconductor and the strained contact, whose strain energy is the learned potential's, at the chemical potentials given, which are in the middle of any range that is left free, and against the pure element for any added atoms. That with no reservoir has each cell at the potentials that favour it least, of those that the two crystals allow with the difference between the two mixed elements held as given. A relaxation has settled once its forces are under 0.12 eV/Å and the next step promises under 0.03 eV, or once they are under 0.35 eV/Å and two steps have gained under 0.03 eV.", "check_against_measurements": {"summary": "The calculated electron barriers were compared with 84 published values, for cleanly laid metals and a few silicides on 16 semiconductors, and their difference between two semiconductors under one contact was 0.42 eV off (root mean square), or 0.38 eV without two partly finished cases. Diamond, SiC, GaN and ZnO were then set aside, as their barriers had been 0.6 to 1.2 eV off in separate checks of changing the contact, and on the other eleven it was 0.30 eV off, against 0.58 eV for predicting none, with barriers that were 0.16 eV too low on average, and nearly 0.4 eV on ZnS, ZnTe and CdTe. The difference between two contacts on one III–V crystal was worse than predicting none, and so was that between two nitrides or other such compounds on Si or Ge. On Ge, counting a later comparison, six of the seven contacts that were calculated under 0.35 eV measure 0.49 to 0.60. The ordered alloys, InAs, GaSb, AlSb, AlP, BP, BAs, BeTe, CdSe, the polar faces of CdS, compound contacts on any of these but Si and Ge, hole barriers, interface energies and the effect of changing the face are unchecked.", "properties": {"electron barrier": {"bar": "missed, with an error in a change of 0.42 eV, against a bar of 0.40 and 1.50 for predicting no change, once two partly finished cases are counted", "least_change_taken_as_resolved": "0.45 eV"}}, "failed": {"a barrier's change between two contacts on one III–V crystal": "an error in a change of 0.22 eV, against a bar of 0.40 and 0.17 for predicting no change", "a barrier's change between two nitrides or other such compounds on Si or Ge": "an error in a change of 0.36 eV, against a bar of 0.40 and 0.26 for predicting no change"}}, "notes": ["every interface is clean and at 0 K; the search lets the outer 3 to 4 Å of each crystal mix, which for a reactive metal can take up most or all of the contact, as that may be only 11 Å thick", "the search is short and can miss the lowest arrangement, and the barriers have no image lowering or band bending", "the k-mesh is shifted to leave out the zone's centre, so states at a band's very edge aren't sampled; a negative barrier means that the Fermi level lies in the band, and its size is rough", "VASP supplied the band edges' small steps from the k-mesh to the true extrema, and the spin–orbit shift", "the two mixed elements' chemical potentials differ as the energies of formation of InP and GaP do, or as nearly as the contact allows", "InGaP₂ is an ordered crystal, which stands for the alloy with equal parts"], "caution": "Some of these results are doubtful; see the notes after them.", "electron_barrier_eV": 0.91, "hole_barrier_eV": 0.82, "hse06_band_gap_eV": 1.73, "interface_energy_J_per_m2": -0.47, "interface_energy_with_no_reservoir_J_per_m2": -0.26, "values_are": "means over the cells", "cells_without_a_result": 0, "barrier_standard_error_eV": 0.13, "barrier_standard_error_is": "from the difference between a cell's two interfaces", "chemical_potentials_against_the_elements_eV": {"In": -0.35, "Ga": -0.64, "P": -0.35, "V": 0.0}, "cells": [{"contact_face": "(100)", "contact_strains_percent": [0.0, 0.0], "area_angstrom2": 80.1, "formula": "Ga19In20P47V78", "electron_barrier_eV": 0.82, "hole_barrier_eV": 0.92, "interface_energy_J_per_m2": -0.58, "rough_electron_barriers_at_the_semiconductors_upper_and_lower_faces_from_the_field_in_its_middle_eV": [1.01, 0.62], "depth_of_the_deepest_atom_whose_bonding_differs_from_the_bulks_angstrom": 4.3, "k_mesh": [4, 4, 1], "largest_force_eV_per_angstrom": 0.08, "relaxation_settled": true, "thickest_mixed_layer_angstrom": 1.6, "contact_atoms": 78, "contact_atoms_over_3.6_angstrom_from_the_semiconductors": 42, "structure_from_the_learned_potential": {"lattice_angstrom": [[4.002, 8.004, 0.0], [-8.004, 4.002, 0.0], [3.822, -2.001, 36.479]], "species": ["V", "V", "V", "V", "V", "V", "V", "V", "V", "V", "V", "V", "V", "V", "V", "V", "V", "V", "V", "V", "V", "V", "V", "V", "V", "V", "V", "P", "P", "P", "P", "P", "P", "P", "In", "In", "In", "In", "In", "P", "P", "P", "P", "P", "Ga", "Ga", "Ga", "Ga", "Ga", "P", "P", "P", "P", "P", "In", "In", "In", "In", "In", "P", "P", "P", "P", "P", "Ga", "Ga", "Ga", "Ga", "Ga", "P", "P", "P", "P", "P", "In", "In", "In", "In", "In", "P", "P", "P", "P", "P", "Ga", "Ga", "Ga", "Ga", "Ga", "P", "P", "P", "P", "P", "In", "In", "In", "In", "In", "P", "P", "P", "P", "Ga", "Ga", "Ga", "Ga", "V", "V", "P", "V", "V", "V", "V", "P", "P", "P", "P", "P", "V", "V", "V", "V", "V", "V", "V", "V", "V", "V", "V", "V", "V", "V", "V", "V", "V", "V", "V", "V", "V", "V", "V", "V", "V", "V", "V", "V", "V", "V", "V", "V", "V", "V", "V", "V", "V", "V", "V", "V", "V", "V", "V", "V", "V"], "cartesian_positions_angstrom": [[2.033, 7.99, -15.774], [-0.638, 9.331, -15.775], [-3.308, 10.654, -15.785], [-4.638, 7.989, -15.777], [-3.301, 3.998, -15.76], [0.704, 5.318, -15.763], [-0.633, 2.665, -15.758], [-5.972, 5.33, -15.765], [-1.968, 6.655, -15.76], [-3.97, 5.999, -14.324], [-2.637, 1.999, -14.293], [2.698, 5.996, -14.299], [-2.642, 8.667, -14.296], [-5.306, 3.331, -14.294], [1.363, 3.334, -14.28], [-1.298, 4.664, -14.272], [0.018, 0.654, -14.281], [0.043, 7.339, -14.276], [2.031, 8.012, -12.85], [-3.332, 10.658, -12.825], [-0.618, 9.356, -12.823], [-4.645, 8.035, -12.78], [-3.294, 3.968, -12.765], [-0.672, 2.632, -12.74], [0.736, 5.377, -12.734], [-6.002, 5.33, -12.695], [-1.94, 6.677, -12.686], [-3.974, 6.003, -11.872], [1.344, 3.383, -11.768], [-1.278, 4.622, -11.761], [-2.67, 8.686, -11.758], [-5.283, 3.325, -11.757], [0.101, 7.435, -11.756], [-0.041, 0.579, -11.758], [-2.126, 2.06, -10.336], [2.124, 5.939, -10.312], [-1.896, 6.258, -9.739], [-6.099, 5.759, -9.734], [-1.998, 10.027, -9.574], [-3.841, 1.979, -8.34], [-0.207, 2.007, -8.383], [-4.157, 10.04, -8.335], [0.206, 6.006, -8.373], [-3.996, 6.008, -8.306], [-3.959, 3.994, -7.002], [-4.037, 8.022, -7.002], [-0.067, 0.057, -7.024], [0.002, 4.004, -7.07], [0.072, 7.964, -7.023], [-6.015, 3.996, -5.761], [1.979, 3.992, -5.719], [2.004, 8.003, -5.672], [-1.972, 4.011, -5.717], [-1.982, 8.01, -5.759], [-2.001, 10.005, -4.164], [-6.003, 6.003, -4.164], [2.001, 6.003, -4.164], [-2.001, 2.001, -4.164], [-2.001, 6.003, -4.164], [0.0, 10.005, -2.616], [-4.002, 6.003, -2.616], [-4.002, 10.005, -2.616], [0.0, 2.001, -2.616], [0.0, 6.003, -2.616], [-4.002, 4.002, -1.308], [-4.002, 8.004, -1.308], [0.0, 0.0, -1.308], [0.0, 4.002, -1.308], [0.0, 8.004, -1.308], [-6.003, 4.002, 0.0], [2.001, 4.002, 0.0], [2.001, 8.004, 0.0], [-2.001, 4.002, 0.0], [-2.001, 8.004, 0.0], [-2.001, 10.005, 1.549], [-6.003, 6.003, 1.549], [2.001, 6.003, 1.549], [-2.001, 2.001, 1.549], [-2.001, 6.003, 1.549], [0.0, 10.005, 3.098], [-4.002, 6.003, 3.098], [-4.002, 10.005, 3.098], [0.0, 2.001, 3.098], [0.0, 6.003, 3.098], [-4.002, 4.002, 4.406], [-4.002, 8.004, 4.406], [0.0, 0.0, 4.406], [0.0, 4.002, 4.406], [0.0, 8.004, 4.406], [-6.006, 4.004, 5.719], [2.017, 4.074, 5.736], [2.031, 7.927, 5.742], [-1.991, 4.017, 5.658], [-2.064, 7.953, 5.755], [-1.763, 2.003, 7.131], [-5.491, 6.04, 7.177], [-2.521, 5.902, 7.28], [-2.145, 9.996, 7.278], [1.922, 6.02, 7.447], [0.105, 9.865, 8.513], [0.387, 2.093, 8.659], [-0.378, 5.936, 8.709], [-4.127, 9.984, 9.184], [-3.504, 4.084, 9.534], [-7.056, 4.075, 9.755], [-0.774, 4.029, 10.033], [-1.376, 7.434, 10.194], [-0.74, 9.93, 10.595], [-6.346, 6.936, 10.605], [-4.13, 6.224, 10.917], [-3.679, 8.46, 11.07], [-5.277, 4.309, 11.6], [-2.489, 2.993, 11.691], [3.331, 7.14, 11.793], [2.071, 4.843, 11.934], [0.729, 8.722, 12.013], [0.475, 1.576, 12.057], [-2.39, 10.186, 12.21], [-0.9, 5.93, 12.155], [-0.091, 3.866, 12.755], [-1.467, 8.074, 12.92], [-2.986, 5.231, 12.924], [-5.459, 6.636, 13.008], [1.159, 6.645, 13.115], [-4.222, 2.626, 13.273], [-1.456, 1.288, 13.318], [-4.16, 9.298, 13.42], [-6.866, 3.964, 13.599], [1.792, 4.614, 14.574], [-0.859, 5.955, 14.578], [-2.137, 3.328, 14.595], [-3.446, 7.257, 14.599], [0.483, 8.614, 14.651], [0.518, 2.035, 14.676], [-4.793, 4.668, 14.686], [-2.132, 9.927, 14.782], [3.11, 7.308, 14.808], [-1.501, 1.322, 16.21], [-6.814, 3.99, 16.31], [-4.146, 2.634, 16.204], [1.159, 6.627, 16.14], [-4.169, 9.284, 16.23], [-1.493, 7.952, 16.123], [-0.146, 3.976, 16.06], [-5.472, 6.656, 16.118], [-2.815, 5.302, 16.07], [0.5, 8.63, 17.687], [3.168, 7.311, 17.739], [-2.143, 9.96, 17.737], [-0.824, 5.968, 17.615], [1.833, 4.634, 17.655], [-3.475, 7.292, 17.656], [-2.141, 3.329, 17.645], [0.524, 2.009, 17.697], [-4.796, 4.663, 17.699], [-1.486, 7.969, 19.176], [1.179, 6.639, 19.167], [-4.161, 9.303, 19.188], [-2.812, 5.315, 19.165], [-0.148, 3.988, 19.163], [-5.477, 6.662, 19.181], [-4.138, 2.656, 19.185], [-1.488, 1.331, 19.18], [-6.813, 3.996, 19.206]]}, "structure_relaxed_in_r2scan": {"lattice_angstrom": [[4.002, 8.004, 0.0], [-8.004, 4.002, 0.0], [3.777, -2.051, 36.397]], "species": ["V", "V", "V", "V", "V", "V", "V", "V", "V", "V", "V", "V", "V", "V", "V", "V", "V", "V", "V", "V", "V", "V", "V", "V", "V", "V", "V", "P", "P", "P", "P", "P", "P", "P", "In", "In", "In", "In", "In", "P", "P", "P", "P", "P", "Ga", "Ga", "Ga", "Ga", "Ga", "P", "P", "P", "P", "P", "In", "In", "In", "In", "In", "P", "P", "P", "P", "P", "Ga", "Ga", "Ga", "Ga", "Ga", "P", "P", "P", "P", "P", "In", "In", "In", "In", "In", "P", "P", "P", "P", "P", "Ga", "Ga", "Ga", "Ga", "Ga", "P", "P", "P", "P", "P", "In", "In", "In", "In", "In", "P", "P", "P", "P", "Ga", "Ga", "Ga", "Ga", "V", "V", "P", "V", "V", "V", "V", "P", "P", "P", "P", "P", "V", "V", "V", "V", "V", "V", "V", "V", "V", "V", "V", "V", "V", "V", "V", "V", "V", "V", "V", "V", "V", "V", "V", "V", "V", "V", "V", "V", "V", "V", "V", "V", "V", "V", "V", "V", "V", "V", "V", "V", "V", "V", "V", "V", "V"], "cartesian_positions_angstrom": [[2.043, 8.003, -15.744], [-0.637, 9.342, -15.767], [-3.292, 10.666, -15.77], [-4.637, 7.988, -15.779], [-3.278, 4.007, -15.736], [0.685, 5.324, -15.737], [-0.617, 2.671, -15.73], [-5.971, 5.326, -15.753], [-1.957, 6.662, -15.745], [-3.967, 5.998, -14.359], [-2.619, 2.005, -14.276], [2.685, 5.997, -14.285], [-2.647, 8.676, -14.308], [-5.296, 3.323, -14.299], [1.367, 3.333, -14.282], [-1.288, 4.667, -14.257], [0.008, 0.653, -14.264], [0.06, 7.348, -14.269], [2.029, 8.009, -12.883], [-3.323, 10.666, -12.882], [-0.639, 9.34, -12.888], [-4.665, 8.026, -12.81], [-3.275, 3.965, -12.783], [-0.656, 2.62, -12.762], [0.722, 5.387, -12.754], [-6.02, 5.305, -12.66], [-1.924, 6.697, -12.646], [-3.976, 6.0, -11.905], [1.344, 3.397, -11.716], [-1.271, 4.605, -11.702], [-2.712, 8.705, -11.737], [-5.244, 3.297, -11.736], [0.114, 7.467, -11.709], [-0.056, 0.542, -11.707], [-2.067, 2.131, -10.284], [2.049, 5.865, -10.251], [-1.891, 6.344, -9.758], [-6.115, 5.669, -9.753], [-2.006, 10.033, -9.576], [-3.836, 1.964, -8.364], [-0.189, 2.019, -8.357], [-4.173, 10.042, -8.357], [0.173, 5.988, -8.344], [-4.002, 6.004, -8.346], [-3.965, 3.994, -7.027], [-4.041, 8.009, -7.024], [-0.074, 0.052, -7.027], [-0.004, 4.0, -7.046], [0.068, 7.961, -7.025], [-6.017, 3.994, -5.763], [1.983, 3.995, -5.712], [1.999, 8.005, -5.668], [-1.988, 4.008, -5.711], [-1.991, 8.012, -5.76], [-2.001, 10.005, -4.164], [-6.003, 6.003, -4.164], [2.001, 6.003, -4.164], [-2.001, 2.001, -4.164], [-2.001, 6.003, -4.164], [0.0, 10.005, -2.616], [-4.002, 6.003, -2.616], [-4.002, 10.005, -2.616], [0.0, 2.001, -2.616], [0.0, 6.003, -2.616], [-4.002, 4.002, -1.308], [-4.002, 8.004, -1.308], [0.0, 0.0, -1.308], [0.0, 4.002, -1.308], [0.0, 8.004, -1.308], [-6.003, 4.002, 0.0], [2.001, 4.002, 0.0], [2.001, 8.004, 0.0], [-2.001, 4.002, 0.0], [-2.001, 8.004, 0.0], [-2.001, 10.005, 1.549], [-6.003, 6.003, 1.549], [2.001, 6.003, 1.549], [-2.001, 2.001, 1.549], [-2.001, 6.003, 1.549], [0.0, 10.005, 3.098], [-4.002, 6.003, 3.098], [-4.002, 10.005, 3.098], [0.0, 2.001, 3.098], [0.0, 6.003, 3.098], [-4.002, 4.002, 4.406], [-4.002, 8.004, 4.406], [0.0, 0.0, 4.406], [0.0, 4.002, 4.406], [0.0, 8.004, 4.406], [-6.011, 4.041, 5.72], [2.017, 4.104, 5.727], [2.031, 7.931, 5.734], [-1.993, 4.044, 5.658], [-2.049, 7.977, 5.738], [-1.786, 2.015, 7.106], [-5.448, 6.09, 7.174], [-2.525, 5.948, 7.289], [-2.124, 10.02, 7.262], [1.96, 6.034, 7.474], [0.103, 9.93, 8.501], [0.353, 2.163, 8.621], [-0.352, 5.961, 8.718], [-4.056, 10.03, 9.208], [-3.391, 4.028, 9.656], [-7.019, 4.153, 9.738], [-0.744, 4.068, 10.059], [-1.278, 7.473, 10.22], [-0.707, 9.967, 10.633], [-6.332, 6.817, 10.583], [-4.073, 6.159, 10.867], [-3.624, 8.41, 11.111], [-5.255, 4.276, 11.633], [-2.403, 2.884, 11.722], [3.297, 7.1, 11.802], [2.045, 4.78, 11.875], [0.729, 8.658, 12.008], [0.45, 1.568, 12.095], [-2.363, 10.151, 12.232], [-0.983, 5.873, 12.187], [-0.113, 3.829, 12.825], [-1.491, 8.042, 12.979], [-3.039, 5.208, 13.033], [-5.46, 6.598, 13.007], [1.148, 6.579, 13.105], [-4.207, 2.57, 13.294], [-1.474, 1.218, 13.365], [-4.185, 9.287, 13.374], [-6.879, 3.913, 13.597], [1.757, 4.596, 14.568], [-0.883, 5.932, 14.605], [-2.141, 3.298, 14.644], [-3.491, 7.28, 14.621], [0.464, 8.564, 14.664], [0.512, 1.994, 14.696], [-4.797, 4.639, 14.715], [-2.138, 9.898, 14.805], [3.105, 7.27, 14.859], [-1.521, 1.301, 16.223], [-6.808, 3.982, 16.317], [-4.141, 2.608, 16.205], [1.128, 6.598, 16.142], [-4.196, 9.253, 16.236], [-1.508, 7.933, 16.142], [-0.172, 3.958, 16.069], [-5.496, 6.658, 16.102], [-2.843, 5.292, 16.092], [0.491, 8.616, 17.675], [3.14, 7.28, 17.739], [-2.155, 9.936, 17.727], [-0.845, 5.946, 17.585], [1.822, 4.617, 17.625], [-3.517, 7.295, 17.644], [-2.169, 3.291, 17.624], [0.51, 1.992, 17.672], [-4.808, 4.639, 17.692], [-1.52, 7.941, 19.109], [1.15, 6.61, 19.119], [-4.193, 9.278, 19.16], [-2.851, 5.281, 19.125], [-0.172, 3.948, 19.127], [-5.51, 6.634, 19.164], [-4.166, 2.615, 19.162], [-1.512, 1.29, 19.142], [-6.832, 3.962, 19.147]]}}, {"contact_face": "(110)", "contact_strains_percent": [0.7, -5.1], "area_angstrom2": 48.0, "formula": "Ga12In12P28V55", "electron_barrier_eV": 0.89, "hole_barrier_eV": 0.85, "interface_energy_J_per_m2": -0.49, "rough_electron_barriers_at_the_semiconductors_upper_and_lower_faces_from_the_field_in_its_middle_eV": [0.95, 0.82], "k_mesh": [6, 4, 1], "largest_force_eV_per_angstrom": 0.069, "relaxation_settled": true, "thickest_mixed_layer_angstrom": 2.6, "contact_atoms": 55, "contact_atoms_over_3.6_angstrom_from_the_semiconductors": 26, "structure_from_the_learned_potential": {"lattice_angstrom": [[4.002, 4.002, 0.0], [-8.004, 4.002, 0.0], [1.881, 1.5, 38.672]], "species": ["V", "V", "V", "V", "V", "V", "V", "V", "P", "P", "V", "V", "V", "V", "V", "V", "P", "P", "V", "In", "In", "In", "P", "P", "P", "Ga", "Ga", "Ga", "P", "P", "P", "In", "In", "In", "P", "P", "P", "Ga", "Ga", "Ga", "P", "P", "P", "In", "In", "In", "P", "P", "P", "Ga", "Ga", "Ga", "P", "P", "P", "In", "In", "In", "P", "P", "P", "Ga", "V", "Ga", "Ga", "P", "V", "V", "V", "V", "V", "V", "V", "P", "P", "V", "V", "V", "V", "V", "V", "V", "V", "V", "V", "V", "V", "V", "V", "V", "V", "V", "V", "V", "V", "V", "V", "V", "V", "V", "V", "V", "V", "V", "V", "V", "V"], "cartesian_positions_angstrom": [[0.803, 1.776, -15.098], [-1.763, 2.178, -15.018], [-2.264, 4.726, -14.988], [-4.319, 2.668, -14.969], [0.269, 4.231, -14.958], [2.746, 3.666, -14.922], [-4.749, 5.178, -14.857], [-2.787, 7.224, -14.838], [-0.118, 0.844, -13.196], [-3.328, 3.663, -13.05], [-0.889, 3.22, -13.049], [-1.214, 5.694, -12.717], [-3.782, 6.115, -12.702], [1.592, 2.648, -12.669], [1.471, 5.226, -12.622], [-5.754, 4.17, -12.581], [3.084, 3.729, -11.267], [-0.072, 4.16, -11.15], [-0.099, 1.812, -10.922], [-2.035, 6.281, -10.11], [-5.554, 5.339, -10.036], [-2.451, 2.103, -9.84], [0.038, 1.961, -8.52], [-3.886, 5.988, -8.3], [-0.234, 6.073, -8.191], [-3.974, 4.047, -6.914], [-0.016, 0.035, -7.084], [0.015, 3.947, -7.095], [-6.034, 4.025, -5.711], [2.001, 4.002, -5.755], [-1.946, 3.98, -5.703], [-2.001, 6.003, -4.164], [2.001, 2.001, -4.164], [-2.001, 2.001, -4.164], [-4.002, 2.001, -2.616], [-4.002, 6.003, -2.616], [0.0, 2.001, -2.616], [-4.002, 4.002, -1.308], [0.0, 0.0, -1.308], [0.0, 4.002, -1.308], [-6.003, 4.002, 0.0], [2.001, 4.002, 0.0], [-2.001, 4.002, 0.0], [-2.001, 6.003, 1.549], [2.001, 2.001, 1.549], [-2.001, 2.001, 1.549], [-4.002, 2.001, 3.098], [-4.002, 6.003, 3.098], [0.0, 2.001, 3.098], [-4.002, 4.002, 4.406], [0.0, 0.0, 4.406], [0.0, 4.002, 4.406], [-6.002, 3.974, 5.703], [2.017, 4.059, 5.707], [-2.019, 3.971, 5.725], [1.99, 2.015, 7.173], [-2.019, 5.984, 7.274], [-1.977, 2.011, 7.375], [-0.031, 5.562, 8.8], [-4.084, 5.963, 8.816], [0.117, 2.3, 8.832], [2.726, 3.486, 10.299], [0.225, 3.997, 10.609], [-4.795, 2.77, 10.592], [0.752, 1.155, 10.733], [-2.056, 3.844, 10.911], [-3.917, 5.246, 10.988], [-5.844, 3.771, 12.681], [1.748, 2.302, 12.694], [-1.383, 5.256, 12.707], [-0.841, 2.721, 12.706], [3.595, 4.15, 12.743], [-3.378, 3.201, 12.792], [1.07, 4.69, 13.031], [-3.863, 5.718, 13.23], [0.616, 1.215, 14.904], [-2.396, 4.222, 14.927], [2.631, 3.202, 14.926], [-4.365, 2.178, 14.94], [-1.843, 1.729, 14.944], [0.099, 3.675, 14.973], [-2.827, 6.766, 15.036], [-4.922, 4.663, 15.044], [-3.374, 3.196, 17.137], [-0.882, 2.699, 17.15], [-1.377, 5.2, 17.134], [-5.884, 3.705, 17.188], [1.618, 2.21, 17.132], [1.125, 4.7, 17.131], [-3.887, 5.71, 17.161], [-0.391, 0.202, 17.129], [-2.386, 4.212, 19.346], [0.118, 3.703, 19.328], [-4.38, 2.201, 19.348], [-4.884, 4.707, 19.347], [2.62, 3.201, 19.338], [-1.88, 1.706, 19.325], [-2.879, 6.702, 19.346], [0.623, 1.201, 19.351], [-1.393, 5.202, 21.539], [1.119, 4.713, 21.498], [-3.391, 3.211, 21.522], [-3.881, 5.706, 21.563], [-0.359, 0.208, 21.506], [-0.874, 2.707, 21.553], [-5.873, 3.7, 21.584], [1.626, 2.197, 21.526]]}, "structure_relaxed_in_r2scan": {"lattice_angstrom": [[4.002, 4.002, 0.0], [-8.004, 4.002, 0.0], [1.834, 1.45, 38.598]], "species": ["V", "V", "V", "V", "V", "V", "V", "V", "P", "P", "V", "V", "V", "V", "V", "V", "P", "P", "V", "In", "In", "In", "P", "P", "P", "Ga", "Ga", "Ga", "P", "P", "P", "In", "In", "In", "P", "P", "P", "Ga", "Ga", "Ga", "P", "P", "P", "In", "In", "In", "P", "P", "P", "Ga", "Ga", "Ga", "P", "P", "P", "In", "In", "In", "P", "P", "P", "Ga", "V", "Ga", "Ga", "P", "V", "V", "V", "V", "V", "V", "V", "P", "P", "V", "V", "V", "V", "V", "V", "V", "V", "V", "V", "V", "V", "V", "V", "V", "V", "V", "V", "V", "V", "V", "V", "V", "V", "V", "V", "V", "V", "V", "V", "V", "V"], "cartesian_positions_angstrom": [[0.833, 1.814, -15.087], [-1.737, 2.179, -15.006], [-2.278, 4.708, -14.942], [-4.322, 2.644, -14.952], [0.283, 4.259, -14.978], [2.762, 3.668, -14.906], [-4.739, 5.174, -14.848], [-2.77, 7.216, -14.832], [-0.109, 0.894, -13.203], [-3.376, 3.608, -12.957], [-0.891, 3.195, -13.043], [-1.265, 5.678, -12.723], [-3.857, 6.045, -12.706], [1.627, 2.632, -12.659], [1.51, 5.19, -12.635], [-5.825, 4.127, -12.542], [3.152, 3.698, -11.267], [-0.088, 4.173, -11.149], [-0.138, 1.818, -10.916], [-2.042, 6.313, -10.121], [-5.609, 5.37, -10.01], [-2.49, 2.094, -9.887], [0.035, 1.979, -8.515], [-3.888, 5.961, -8.316], [-0.236, 6.07, -8.192], [-3.967, 4.034, -6.918], [-0.017, 0.026, -7.099], [0.014, 3.95, -7.087], [-6.033, 4.022, -5.718], [2.003, 4.002, -5.752], [-1.947, 3.985, -5.696], [-2.001, 6.003, -4.164], [2.001, 2.001, -4.164], [-2.001, 2.001, -4.164], [-4.002, 2.001, -2.616], [-4.002, 6.003, -2.616], [0.0, 2.001, -2.616], [-4.002, 4.002, -1.308], [0.0, 0.0, -1.308], [0.0, 4.002, -1.308], [-6.003, 4.002, 0.0], [2.001, 4.002, 0.0], [-2.001, 4.002, 0.0], [-2.001, 6.003, 1.549], [2.001, 2.001, 1.549], [-2.001, 2.001, 1.549], [-4.002, 2.001, 3.098], [-4.002, 6.003, 3.098], [0.0, 2.001, 3.098], [-4.002, 4.002, 4.406], [0.0, 0.0, 4.406], [0.0, 4.002, 4.406], [-6.005, 3.986, 5.707], [2.018, 4.059, 5.708], [-2.026, 3.983, 5.731], [1.986, 2.019, 7.189], [-2.046, 5.999, 7.281], [-1.957, 2.017, 7.374], [-0.039, 5.579, 8.782], [-4.097, 6.007, 8.841], [0.111, 2.329, 8.841], [2.734, 3.54, 10.324], [0.208, 4.068, 10.604], [-4.784, 2.758, 10.608], [0.747, 1.212, 10.75], [-2.093, 3.843, 10.933], [-4.048, 5.21, 11.007], [-5.8, 3.794, 12.703], [1.839, 2.318, 12.71], [-1.382, 5.254, 12.74], [-0.852, 2.718, 12.707], [3.633, 4.152, 12.771], [-3.376, 3.195, 12.856], [1.084, 4.69, 12.996], [-3.808, 5.714, 13.25], [0.649, 1.218, 14.927], [-2.36, 4.23, 14.96], [2.657, 3.206, 14.938], [-4.341, 2.186, 14.947], [-1.826, 1.736, 14.931], [0.106, 3.655, 14.972], [-2.774, 6.8, 15.036], [-4.883, 4.667, 15.058], [-3.344, 3.203, 17.117], [-0.865, 2.687, 17.125], [-1.344, 5.201, 17.119], [-5.861, 3.713, 17.164], [1.628, 2.187, 17.115], [1.136, 4.692, 17.111], [-3.85, 5.712, 17.169], [-0.376, 0.203, 17.102], [-2.375, 4.209, 19.318], [0.128, 3.695, 19.299], [-4.365, 2.185, 19.322], [-4.867, 4.703, 19.333], [2.62, 3.18, 19.304], [-1.881, 1.695, 19.299], [-2.869, 6.682, 19.322], [0.635, 1.197, 19.323], [-1.402, 5.181, 21.505], [1.116, 4.696, 21.456], [-3.417, 3.172, 21.481], [-3.887, 5.68, 21.523], [-0.367, 0.204, 21.468], [-0.887, 2.683, 21.508], [-5.881, 3.679, 21.552], [1.632, 2.168, 21.468]]}}, {"contact_face": "(110)", "contact_strains_percent": [6.1, 0.0], "area_angstrom2": 80.1, "formula": "Ga21In20P46V78", "electron_barrier_eV": 0.92, "hole_barrier_eV": 0.81, "interface_energy_J_per_m2": -0.48, "rough_electron_barriers_at_the_semiconductors_upper_and_lower_faces_from_the_field_in_its_middle_eV": [0.55, 1.3], "k_mesh": [4, 4, 1], "largest_force_eV_per_angstrom": 0.07, "relaxation_settled": true, "thickest_mixed_layer_angstrom": 1.4, "contact_atoms": 78, "contact_atoms_over_3.6_angstrom_from_the_semiconductors": 39, "structure_from_the_learned_potential": {"lattice_angstrom": [[4.002, 8.004, 0.0], [-8.004, 4.002, 0.0], [-2.797, 0.243, 37.062]], "species": ["V", "V", "V", "V", "V", "V", "V", "V", "V", "V", "V", "V", "P", "V", "V", "P", "P", "V", "V", "V", "V", "V", "V", "V", "P", "V", "P", "P", "Ga", "In", "In", "In", "In", "In", "P", "P", "P", "P", "P", "Ga", "Ga", "Ga", "Ga", "Ga", "P", "P", "P", "P", "P", "In", "In", "In", "In", "In", "P", "P", "P", "P", "P", "Ga", "Ga", "Ga", "Ga", "Ga", "P", "P", "P", "P", "P", "In", "In", "In", "In", "In", "P", "P", "P", "P", "P", "Ga", "Ga", "Ga", "Ga", "Ga", "P", "P", "P", "P", "P", "In", "In", "In", "In", "In", "P", "P", "P", "P", "P", "Ga", "Ga", "Ga", "Ga", "Ga", "V", "V", "V", "V", "V", "V", "P", "V", "V", "P", "P", "P", "P", "V", "V", "V", "V", "V", "V", "V", "V", "V", "V", "V", "V", "V", "V", "V", "V", "V", "V", "V", "V", "V", "V", "V", "V", "V", "V", "V", "V", "V", "V", "V", "V", "V", "V", "V", "V", "V", "V", "V", "V", "V", "V", "V", "V", "V", "V", "V", "V"], "cartesian_positions_angstrom": [[-1.253, 2.253, -15.193], [-6.539, 4.862, -15.134], [1.124, 3.547, -15.025], [-1.684, 4.792, -14.992], [0.34, 8.812, -14.991], [-2.303, 10.121, -14.971], [-4.639, 8.897, -14.941], [-4.314, 6.097, -14.944], [-2.011, 7.406, -14.909], [0.718, 6.195, -14.914], [-4.014, 3.371, -14.818], [3.141, 7.726, -14.54], [0.182, 1.719, -13.309], [-0.206, 4.105, -13.16], [-3.477, 7.922, -12.979], [1.145, 7.832, -13.007], [-3.587, 10.238, -12.991], [-3.081, 5.399, -12.946], [-0.806, 6.594, -12.861], [-1.089, 9.318, -12.856], [-5.706, 6.803, -12.864], [-2.136, 2.091, -12.861], [2.11, 5.623, -12.748], [-6.126, 4.096, -12.679], [-4.0, 3.324, -12.347], [3.219, 7.957, -11.897], [-2.011, 7.835, -11.201], [1.168, 4.109, -11.215], [-1.581, 4.006, -11.141], [-6.061, 5.709, -10.148], [-2.018, 10.337, -10.065], [1.974, 6.355, -9.893], [-2.002, 1.578, -9.875], [-2.037, 5.928, -9.5], [-0.034, 10.023, -8.39], [-3.984, 10.01, -8.386], [0.04, 1.952, -8.368], [-4.201, 6.0, -8.312], [0.086, 6.061, -8.206], [-4.007, 3.987, -7.032], [-4.031, 8.028, -7.05], [0.028, -0.01, -7.034], [0.043, 3.963, -7.037], [-0.024, 8.075, -6.978], [-5.994, 3.986, -5.701], [2.009, 4.003, -5.699], [2.019, 8.018, -5.712], [-1.987, 4.0, -5.738], [-2.037, 8.006, -5.712], [-2.001, 10.005, -4.164], [-6.003, 6.003, -4.164], [2.001, 6.003, -4.164], [-2.001, 2.001, -4.164], [-2.001, 6.003, -4.164], [0.0, 10.005, -2.616], [-4.002, 6.003, -2.616], [-4.002, 10.005, -2.616], [0.0, 2.001, -2.616], [0.0, 6.003, -2.616], [-4.002, 4.002, -1.308], [-4.002, 8.004, -1.308], [0.0, 0.0, -1.308], [0.0, 4.002, -1.308], [0.0, 8.004, -1.308], [-6.003, 4.002, 0.0], [2.001, 4.002, 0.0], [2.001, 8.004, 0.0], [-2.001, 4.002, 0.0], [-2.001, 8.004, 0.0], [-2.001, 10.005, 1.549], [-6.003, 6.003, 1.549], [2.001, 6.003, 1.549], [-2.001, 2.001, 1.549], [-2.001, 6.003, 1.549], [0.0, 10.005, 3.098], [-4.002, 6.003, 3.098], [-4.002, 10.005, 3.098], [0.0, 2.001, 3.098], [0.0, 6.003, 3.098], [-4.002, 4.002, 4.406], [-4.002, 8.004, 4.406], [0.0, 0.0, 4.406], [0.0, 4.002, 4.406], [0.0, 8.004, 4.406], [-6.009, 4.051, 5.739], [1.979, 3.973, 5.747], [1.997, 8.047, 5.7], [-1.988, 3.977, 5.766], [-1.987, 7.942, 5.654], [-1.92, 9.948, 7.121], [-1.968, 6.016, 7.268], [1.944, 6.046, 7.212], [-1.927, 1.976, 7.342], [-6.085, 6.017, 7.418], [-3.948, 9.937, 8.606], [-0.002, 9.928, 8.809], [-3.924, 6.089, 8.884], [-0.025, 6.064, 8.908], [-0.116, 1.816, 9.162], [-4.556, 4.018, 9.715], [0.647, 4.012, 9.793], [-4.769, 8.135, 9.809], [-7.148, 3.668, 9.955], [1.091, 7.884, 10.2], [-0.593, 9.604, 11.17], [-3.875, 6.447, 11.563], [-0.632, 5.593, 11.648], [-3.687, 9.648, 11.805], [-0.483, 3.01, 11.906], [-0.488, 0.343, 12.023], [-1.847, 7.77, 11.808], [-5.55, 3.533, 11.922], [1.954, 4.107, 11.952], [1.748, 6.401, 12.031], [-2.839, 4.484, 12.142], [-6.2, 5.778, 12.235], [-2.513, 1.674, 12.202], [0.288, 7.8, 13.507], [-2.085, 6.346, 13.765], [-2.346, 9.162, 13.739], [-4.045, 2.548, 13.826], [0.576, 5.071, 13.862], [-4.44, 5.083, 13.917], [-4.751, 7.631, 13.906], [-6.85, 3.785, 13.959], [2.999, 6.296, 13.982], [-1.699, 3.736, 13.983], [-1.415, 1.078, 14.169], [0.796, 2.447, 14.186], [-1.056, 8.444, 15.782], [-3.055, 4.456, 15.97], [-5.411, 3.091, 15.921], [-3.711, 9.71, 15.977], [-3.382, 7.096, 15.857], [-5.736, 5.762, 16.059], [-0.051, 0.356, 16.075], [1.563, 7.106, 15.896], [1.924, 4.444, 15.981], [-0.45, 3.128, 16.1], [-2.81, 1.775, 15.988], [-0.73, 5.833, 15.872], [-2.39, 9.074, 17.965], [-4.395, 5.105, 18.012], [-6.734, 3.725, 18.033], [2.9, 6.402, 18.018], [-4.728, 7.752, 18.01], [0.948, 2.435, 18.053], [-1.436, 1.086, 18.02], [0.25, 7.776, 17.972], [0.59, 5.146, 18.018], [-1.745, 3.82, 18.003], [-4.075, 2.433, 17.978], [-2.054, 6.466, 17.985], [-3.76, 9.723, 20.042], [-5.744, 5.728, 20.064], [-0.047, 0.365, 20.032], [1.591, 7.124, 20.097], [1.925, 4.422, 20.082], [-0.394, 3.123, 20.04], [-2.72, 1.766, 19.97], [-1.051, 8.448, 20.084], [-0.71, 5.846, 20.095], [-3.053, 4.469, 20.017], [-5.468, 3.075, 20.001], [-3.409, 7.099, 20.07]]}, "structure_relaxed_in_r2scan": {"lattice_angstrom": [[4.002, 8.004, 0.0], [-8.004, 4.002, 0.0], [-2.812, 0.247, 36.933]], "species": ["V", "V", "V", "V", "V", "V", "V", "V", "V", "V", "V", "V", "P", "V", "V", "P", "P", "V", "V", "V", "V", "V", "V", "V", "P", "V", "P", "P", "Ga", "In", "In", "In", "In", "In", "P", "P", "P", "P", "P", "Ga", "Ga", "Ga", "Ga", "Ga", "P", "P", "P", "P", "P", "In", "In", "In", "In", "In", "P", "P", "P", "P", "P", "Ga", "Ga", "Ga", "Ga", "Ga", "P", "P", "P", "P", "P", "In", "In", "In", "In", "In", "P", "P", "P", "P", "P", "Ga", "Ga", "Ga", "Ga", "Ga", "P", "P", "P", "P", "P", "In", "In", "In", "In", "In", "P", "P", "P", "P", "P", "Ga", "Ga", "Ga", "Ga", "Ga", "V", "V", "V", "V", "V", "V", "P", "V", "V", "P", "P", "P", "P", "V", "V", "V", "V", "V", "V", "V", "V", "V", "V", "V", "V", "V", "V", "V", "V", "V", "V", "V", "V", "V", "V", "V", "V", "V", "V", "V", "V", "V", "V", "V", "V", "V", "V", "V", "V", "V", "V", "V", "V", "V", "V", "V", "V", "V", "V", "V", "V"], "cartesian_positions_angstrom": [[-1.241, 2.24, -15.206], [-6.512, 4.879, -15.112], [1.129, 3.545, -15.042], [-1.655, 4.805, -15.058], [0.359, 8.83, -15.015], [-2.294, 10.138, -14.938], [-4.618, 8.899, -14.922], [-4.285, 6.126, -14.928], [-2.0, 7.415, -14.89], [0.729, 6.202, -14.93], [-3.999, 3.386, -14.836], [3.154, 7.716, -14.561], [0.174, 1.704, -13.295], [-0.22, 4.092, -13.219], [-3.502, 7.928, -12.951], [1.144, 7.822, -13.044], [-3.578, 10.242, -12.961], [-3.032, 5.337, -13.039], [-0.8, 6.587, -12.889], [-1.118, 9.323, -12.822], [-5.71, 6.811, -12.893], [-2.135, 2.05, -12.811], [2.121, 5.639, -12.769], [-6.169, 4.098, -12.614], [-4.015, 3.312, -12.345], [3.184, 7.958, -11.864], [-1.988, 7.829, -11.191], [1.143, 4.111, -11.26], [-1.566, 4.005, -11.156], [-6.088, 5.676, -10.154], [-2.015, 10.354, -10.051], [1.98, 6.33, -9.9], [-2.011, 1.591, -9.873], [-2.042, 5.89, -9.496], [-0.033, 10.024, -8.386], [-3.978, 10.001, -8.381], [0.038, 1.958, -8.358], [-4.212, 5.992, -8.323], [0.088, 6.053, -8.21], [-4.007, 3.99, -7.028], [-4.035, 8.013, -7.054], [0.019, -0.016, -7.035], [0.041, 3.963, -7.032], [-0.032, 8.071, -6.982], [-5.998, 3.988, -5.699], [2.009, 4.005, -5.695], [2.008, 8.018, -5.71], [-1.988, 4.003, -5.732], [-2.041, 8.002, -5.71], [-2.001, 10.005, -4.164], [-6.003, 6.003, -4.164], [2.001, 6.003, -4.164], [-2.001, 2.001, -4.164], [-2.001, 6.003, -4.164], [0.0, 10.005, -2.616], [-4.002, 6.003, -2.616], [-4.002, 10.005, -2.616], [0.0, 2.001, -2.616], [0.0, 6.003, -2.616], [-4.002, 4.002, -1.308], [-4.002, 8.004, -1.308], [0.0, 0.0, -1.308], [0.0, 4.002, -1.308], [0.0, 8.004, -1.308], [-6.003, 4.002, 0.0], [2.001, 4.002, 0.0], [2.001, 8.004, 0.0], [-2.001, 4.002, 0.0], [-2.001, 8.004, 0.0], [-2.001, 10.005, 1.549], [-6.003, 6.003, 1.549], [2.001, 6.003, 1.549], [-2.001, 2.001, 1.549], [-2.001, 6.003, 1.549], [0.0, 10.005, 3.098], [-4.002, 6.003, 3.098], [-4.002, 10.005, 3.098], [0.0, 2.001, 3.098], [0.0, 6.003, 3.098], [-4.002, 4.002, 4.406], [-4.002, 8.004, 4.406], [0.0, 0.0, 4.406], [0.0, 4.002, 4.406], [0.0, 8.004, 4.406], [-6.006, 4.003, 5.721], [1.989, 4.012, 5.736], [1.996, 8.036, 5.703], [-1.99, 3.986, 5.753], [-1.991, 7.966, 5.672], [-1.977, 9.945, 7.197], [-2.006, 6.018, 7.263], [1.966, 6.054, 7.251], [-1.931, 1.981, 7.321], [-6.057, 6.005, 7.295], [-3.973, 9.963, 8.731], [0.004, 9.975, 8.783], [-3.975, 6.098, 8.848], [-0.048, 5.991, 8.88], [-0.018, 1.839, 8.999], [-4.553, 4.04, 9.744], [0.625, 3.977, 9.879], [-4.79, 8.09, 9.872], [-7.208, 3.774, 10.032], [0.801, 7.738, 10.283], [-0.509, 9.666, 11.181], [-3.771, 6.623, 11.802], [-0.692, 5.515, 11.788], [-3.702, 9.657, 11.815], [-0.444, 2.986, 12.038], [-0.474, 0.333, 12.243], [-1.722, 7.824, 11.821], [-5.538, 3.516, 11.967], [1.948, 4.117, 12.049], [1.741, 6.397, 12.034], [-2.945, 4.449, 12.197], [-6.214, 5.76, 12.268], [-2.482, 1.691, 12.32], [0.306, 7.813, 13.573], [-2.084, 6.34, 13.786], [-2.375, 9.119, 13.766], [-4.076, 2.54, 13.874], [0.578, 5.086, 13.923], [-4.47, 5.071, 14.011], [-4.75, 7.642, 13.976], [-6.826, 3.803, 14.013], [2.987, 6.322, 14.024], [-1.717, 3.735, 14.029], [-1.417, 1.086, 14.302], [0.832, 2.456, 14.256], [-1.049, 8.42, 15.756], [-3.054, 4.461, 15.97], [-5.41, 3.074, 15.915], [-3.698, 9.707, 15.98], [-3.366, 7.08, 15.882], [-5.73, 5.746, 16.105], [-0.037, 0.37, 16.12], [1.563, 7.103, 15.954], [1.942, 4.441, 16.018], [-0.441, 3.145, 16.103], [-2.808, 1.788, 16.042], [-0.736, 5.828, 15.907], [-2.404, 9.052, 17.898], [-4.368, 5.122, 17.978], [-6.736, 3.727, 17.992], [2.912, 6.378, 17.996], [-4.714, 7.766, 17.988], [0.947, 2.465, 18.052], [-1.423, 1.068, 18.03], [0.252, 7.752, 17.934], [0.626, 5.166, 17.998], [-1.703, 3.825, 17.956], [-4.059, 2.411, 17.918], [-2.037, 6.487, 17.925], [-3.767, 9.738, 19.968], [-5.746, 5.726, 19.957], [-0.049, 0.369, 19.989], [1.601, 7.119, 20.054], [1.929, 4.442, 20.048], [-0.359, 3.118, 19.99], [-2.711, 1.756, 19.874], [-1.052, 8.452, 19.98], [-0.696, 5.837, 19.995], [-3.052, 4.47, 19.9], [-5.451, 3.06, 19.893], [-3.401, 7.123, 19.963]]}}, {"contact_face": "(110)", "contact_strains_percent": [4.0, -2.0], "area_angstrom2": 96.1, "formula": "Ga24In25P55V98", "electron_barrier_eV": 1.02, "hole_barrier_eV": 0.72, "interface_energy_J_per_m2": -0.34, "rough_electron_barriers_at_the_semiconductors_upper_and_lower_faces_from_the_field_in_its_middle_eV": [0.72, 1.32], "k_mesh": [4, 2, 1], "largest_force_eV_per_angstrom": 0.107, "relaxation_settled": true, "thickest_mixed_layer_angstrom": 2.3, "contact_atoms": 98, "contact_atoms_over_3.6_angstrom_from_the_semiconductors": 49, "structure_from_the_learned_potential": {"lattice_angstrom": [[-8.004, 0.0, 0.0], [-4.002, -12.006, 0.0], [2.176, -1.576, 37.822]], "species": ["V", "V", "V", "V", "V", "V", "V", "V", "V", "V", "V", "V", "V", "V", "V", "P", "P", "P", "P", "P", "P", "V", "V", "V", "V", "V", "V", "V", "V", "In", "V", "P", "In", "In", "In", "In", "In", "In", "P", "P", "P", "P", "P", "P", "Ga", "Ga", "Ga", "Ga", "Ga", "Ga", "P", "P", "P", "P", "P", "P", "In", "In", "In", "In", "In", "In", "P", "P", "P", "P", "P", "P", "Ga", "Ga", "Ga", "Ga", "Ga", "Ga", "P", "P", "P", "P", "P", "P", "In", "In", "In", "In", "In", "In", "P", "P", "P", "P", "P", "P", "Ga", "Ga", "Ga", "Ga", "Ga", "Ga", "P", "P", "P", "P", "P", "P", "In", "In", "In", "In", "In", "In", "P", "P", "P", "P", "P", "P", "Ga", "Ga", "Ga", "Ga", "Ga", "Ga", "V", "P", "P", "V", "P", "V", "V", "V", "V", "V", "V", "V", "V", "V", "V", "V", "V", "P", "P", "P", "V", "V", "V", "V", "V", "V", "V", "V", "V", "V", "V", "V", "V", "V", "V", "V", "V", "V", "V", "V", "V", "V", "V", "V", "V", "V", "V", "V", "V", "V", "V", "V", "V", "V", "V", "V", "V", "V", "V", "V", "V", "V", "V", "V", "V", "V", "V", "V", "V", "V", "V", "V", "V", "V", "V", "V", "V", "V", "V", "V"], "cartesian_positions_angstrom": [[-5.275, -10.636, -14.932], [-3.372, -0.372, -14.764], [-5.128, -4.259, -14.772], [-6.077, -8.277, -14.977], [-3.1, -9.026, -14.823], [-9.187, -7.457, -14.762], [-4.127, -6.616, -14.782], [-10.338, -11.41, -14.695], [-8.0, -3.634, -14.548], [-0.572, -1.047, -14.466], [-7.102, -5.982, -14.698], [-8.189, -9.882, -14.759], [-2.08, -5.09, -14.57], [-2.912, -2.771, -14.466], [-5.824, -1.884, -14.509], [-7.547, -8.07, -13.157], [-3.93, -10.758, -13.036], [-8.543, -11.565, -12.949], [-4.518, -8.442, -13.087], [-3.916, -4.618, -12.788], [-7.496, -2.226, -12.666], [-6.351, -10.127, -12.797], [-5.655, -6.47, -12.69], [-9.658, -9.42, -12.658], [-4.697, -2.244, -12.495], [-2.86, -6.782, -12.547], [-6.412, -4.224, -12.42], [-1.593, -3.838, -12.336], [-8.446, -6.069, -12.344], [-2.188, -0.872, -12.115], [-6.531, -0.223, -12.062], [-9.697, -7.877, -10.901], [-6.089, -10.096, -10.06], [-5.908, -2.043, -9.902], [-6.108, -5.531, -9.962], [-1.991, -5.443, -9.846], [-10.004, -10.452, -9.859], [-1.981, -2.46, -9.759], [-4.072, -5.927, -8.409], [-7.93, -2.008, -8.327], [-4.072, -10.02, -8.418], [-8.003, -5.941, -8.302], [-7.999, -10.052, -8.326], [-3.964, -2.028, -8.244], [-8.029, -8.007, -7.06], [-7.974, -3.983, -6.968], [-4.028, -7.991, -7.12], [-4.014, -4.023, -6.969], [-7.958, -12.002, -6.985], [-0.004, 0.023, -7.05], [-10.04, -8.003, -5.752], [-1.992, -4.005, -5.694], [-6.012, -8.002, -5.744], [-5.993, -4.001, -5.667], [-10.0, -12.003, -5.722], [-5.967, -12.012, -5.692], [-10.005, -10.005, -4.164], [-2.001, -6.003, -4.164], [-6.003, -10.005, -4.164], [-6.003, -6.003, -4.164], [-6.003, -2.001, -4.164], [-2.001, -2.001, -4.164], [-8.004, -10.005, -2.616], [-8.004, -6.003, -2.616], [-4.002, -10.005, -2.616], [-4.002, -6.003, -2.616], [-4.002, -2.001, -2.616], [-8.004, -2.001, -2.616], [-8.004, -8.004, -1.308], [-8.004, -4.002, -1.308], [-4.002, -8.004, -1.308], [-4.002, -4.002, -1.308], [-8.004, -12.006, -1.308], [0.0, 0.0, -1.308], [-10.005, -8.004, 0.0], [-2.001, -4.002, 0.0], [-6.003, -8.004, 0.0], [-6.003, -4.002, 0.0], [-10.005, -12.006, 0.0], [-6.003, -12.006, 0.0], [-10.005, -10.005, 1.549], [-2.001, -6.003, 1.549], [-6.003, -10.005, 1.549], [-6.003, -6.003, 1.549], [-6.003, -2.001, 1.549], [-2.001, -2.001, 1.549], [-8.004, -10.005, 3.098], [-8.004, -6.003, 3.098], [-4.002, -10.005, 3.098], [-4.002, -6.003, 3.098], [-4.002, -2.001, 3.098], [-8.004, -2.001, 3.098], [-8.004, -8.004, 4.406], [-8.004, -4.002, 4.406], [-4.002, -8.004, 4.406], [-4.002, -4.002, 4.406], [-8.004, -12.006, 4.406], [0.0, 0.0, 4.406], [-10.014, -7.967, 5.639], [-1.999, -4.0, 5.739], [-6.0, -8.025, 5.768], [-6.001, -3.993, 5.688], [-10.017, -12.075, 5.758], [-5.988, -12.0, 5.703], [-10.046, -9.954, 7.125], [-1.898, -1.963, 7.267], [-6.007, -5.95, 7.254], [-6.039, -2.101, 7.357], [-2.08, -6.044, 7.258], [-6.007, -10.064, 7.332], [-3.929, -1.954, 8.743], [-8.033, -6.083, 8.733], [-4.06, -6.046, 8.868], [-8.144, -9.989, 8.803], [-8.011, -2.14, 8.983], [-3.912, -9.984, 8.868], [-7.56, -8.023, 10.116], [-4.258, -0.067, 10.097], [-4.718, -8.041, 10.139], [-7.466, -0.068, 10.073], [-8.605, -4.571, 10.419], [-3.118, -3.166, 10.538], [-9.939, -10.111, 10.751], [-10.019, -7.791, 10.866], [-1.923, -0.11, 10.906], [-3.213, -5.789, 11.068], [-6.257, -2.699, 11.865], [-8.414, -2.026, 11.588], [-5.719, -0.502, 12.318], [-6.452, -7.422, 12.374], [-7.493, -11.053, 12.502], [-1.804, -3.915, 12.507], [-9.095, -6.363, 12.563], [-4.462, -11.476, 12.56], [-3.575, -8.181, 12.572], [-8.552, -8.737, 12.584], [-6.992, -4.82, 12.54], [-2.777, -1.435, 12.664], [-4.394, -3.613, 12.731], [-4.725, -5.966, 12.769], [-5.643, -9.504, 13.095], [-10.371, -10.279, 13.07], [-2.848, -5.828, 14.353], [-6.365, -2.641, 14.384], [-7.127, -0.232, 14.541], [-1.234, -1.806, 14.514], [-8.506, -4.302, 14.596], [-9.98, -8.266, 14.663], [-6.098, -11.474, 14.666], [-7.861, -6.708, 14.627], [-4.945, -7.552, 14.666], [-4.228, -1.077, 14.616], [-5.688, -5.066, 14.716], [-8.949, -10.72, 14.815], [-4.005, -9.872, 14.847], [-7.077, -9.071, 14.856], [-3.365, -3.384, 14.761], [-5.742, -0.72, 16.694], [-7.893, -2.257, 16.652], [-2.036, -3.835, 16.736], [-8.494, -8.612, 16.84], [-10.529, -10.285, 16.847], [-4.661, -11.896, 16.756], [-2.789, -1.488, 16.781], [-5.005, -3.059, 16.773], [-7.158, -4.614, 16.744], [-9.312, -6.199, 16.716], [-3.403, -7.806, 16.736], [-5.52, -9.446, 16.873], [-7.585, -11.109, 16.849], [-4.195, -5.411, 16.735], [-6.365, -7.001, 16.768], [-7.208, -0.309, 18.839], [-1.361, -1.893, 18.886], [-3.542, -3.457, 18.922], [-9.926, -8.187, 18.849], [-4.02, -9.847, 18.853], [-6.143, -11.496, 18.877], [-4.294, -1.1, 18.894], [-6.456, -2.677, 18.903], [-8.605, -4.245, 18.896], [-2.753, -5.8, 18.877], [-4.87, -7.393, 18.86], [-6.974, -9.018, 18.89], [-9.083, -10.665, 18.863], [-5.694, -5.023, 18.932], [-7.816, -6.589, 18.897], [-4.672, -11.899, 20.912], [-2.789, -1.514, 21.017], [-5.008, -3.052, 21.165], [-3.408, -7.805, 20.936], [-5.506, -9.436, 20.882], [-7.554, -11.08, 20.955], [-5.702, -0.695, 20.944], [-7.868, -2.293, 21.032], [-2.082, -3.866, 21.087], [-4.301, -5.42, 21.042], [-6.36, -7.029, 21.024], [-8.454, -8.571, 20.953], [-10.473, -10.258, 20.851], [-7.196, -4.658, 21.169], [-9.319, -6.187, 21.005]]}, "structure_relaxed_in_r2scan": {"lattice_angstrom": [[-8.004, 0.0, 0.0], [-4.002, -12.006, 0.0], [2.195, -1.642, 37.708]], "species": ["V", "V", "V", "V", "V", "V", "V", "V", "V", "V", "V", "V", "V", "V", "V", "P", "P", "P", "P", "P", "P", "V", "V", "V", "V", "V", "V", "V", "V", "In", "V", "P", "In", "In", "In", "In", "In", "In", "P", "P", "P", "P", "P", "P", "Ga", "Ga", "Ga", "Ga", "Ga", "Ga", "P", "P", "P", "P", "P", "P", "In", "In", "In", "In", "In", "In", "P", "P", "P", "P", "P", "P", "Ga", "Ga", "Ga", "Ga", "Ga", "Ga", "P", "P", "P", "P", "P", "P", "In", "In", "In", "In", "In", "In", "P", "P", "P", "P", "P", "P", "Ga", "Ga", "Ga", "Ga", "Ga", "Ga", "P", "P", "P", "P", "P", "P", "In", "In", "In", "In", "In", "In", "P", "P", "P", "P", "P", "P", "Ga", "Ga", "Ga", "Ga", "Ga", "Ga", "V", "P", "P", "V", "P", "V", "V", "V", "V", "V", "V", "V", "V", "V", "V", "V", "V", "P", "P", "P", "V", "V", "V", "V", "V", "V", "V", "V", "V", "V", "V", "V", "V", "V", "V", "V", "V", "V", "V", "V", "V", "V", "V", "V", "V", "V", "V", "V", "V", "V", "V", "V", "V", "V", "V", "V", "V", "V", "V", "V", "V", "V", "V", "V", "V", "V", "V", "V", "V", "V", "V", "V", "V", "V", "V", "V", "V", "V", "V", "V"], "cartesian_positions_angstrom": [[-5.213, -10.538, -14.896], [-3.298, -0.318, -14.717], [-5.096, -4.156, -14.696], [-6.048, -8.177, -14.985], [-3.047, -8.947, -14.799], [-9.162, -7.381, -14.753], [-4.099, -6.51, -14.762], [-10.286, -11.372, -14.66], [-7.964, -3.576, -14.552], [-0.557, -0.956, -14.489], [-7.086, -5.883, -14.636], [-8.137, -9.829, -14.741], [-2.065, -5.007, -14.553], [-2.881, -2.682, -14.46], [-5.788, -1.803, -14.431], [-7.517, -7.993, -13.137], [-3.848, -10.701, -12.986], [-8.484, -11.512, -12.9], [-4.502, -8.34, -13.091], [-3.885, -4.558, -12.694], [-7.708, -2.221, -12.658], [-6.301, -10.085, -12.818], [-5.629, -6.348, -12.687], [-9.563, -9.364, -12.633], [-4.487, -2.134, -12.52], [-2.787, -6.714, -12.524], [-6.33, -4.041, -12.355], [-1.622, -3.796, -12.293], [-8.422, -5.976, -12.357], [-2.063, -0.78, -12.05], [-6.473, -0.347, -12.102], [-9.863, -7.95, -10.844], [-6.063, -10.126, -10.066], [-5.935, -2.135, -9.928], [-6.113, -5.469, -9.961], [-2.002, -5.461, -9.844], [-10.011, -10.597, -9.865], [-2.028, -2.47, -9.744], [-4.078, -5.933, -8.408], [-7.958, -2.023, -8.331], [-4.062, -10.046, -8.421], [-8.007, -5.966, -8.312], [-8.001, -10.078, -8.36], [-4.013, -2.037, -8.24], [-8.033, -8.033, -7.072], [-8.001, -3.995, -6.978], [-4.022, -8.0, -7.127], [-4.038, -4.033, -6.97], [-7.972, -12.011, -6.989], [-0.019, 0.002, -7.046], [-10.037, -8.004, -5.755], [-2.013, -4.006, -5.692], [-6.014, -8.007, -5.755], [-6.018, -4.005, -5.668], [-10.01, -12.005, -5.719], [-5.984, -12.014, -5.691], [-10.005, -10.005, -4.164], [-2.001, -6.003, -4.164], [-6.003, -10.005, -4.164], [-6.003, -6.003, -4.164], [-6.003, -2.001, -4.164], [-2.001, -2.001, -4.164], [-8.004, -10.005, -2.616], [-8.004, -6.003, -2.616], [-4.002, -10.005, -2.616], [-4.002, -6.003, -2.616], [-4.002, -2.001, -2.616], [-8.004, -2.001, -2.616], [-8.004, -8.004, -1.308], [-8.004, -4.002, -1.308], [-4.002, -8.004, -1.308], [-4.002, -4.002, -1.308], [-8.004, -12.006, -1.308], [0.0, 0.0, -1.308], [-10.005, -8.004, 0.0], [-2.001, -4.002, 0.0], [-6.003, -8.004, 0.0], [-6.003, -4.002, 0.0], [-10.005, -12.006, 0.0], [-6.003, -12.006, 0.0], [-10.005, -10.005, 1.549], [-2.001, -6.003, 1.549], [-6.003, -10.005, 1.549], [-6.003, -6.003, 1.549], [-6.003, -2.001, 1.549], [-2.001, -2.001, 1.549], [-8.004, -10.005, 3.098], [-8.004, -6.003, 3.098], [-4.002, -10.005, 3.098], [-4.002, -6.003, 3.098], [-4.002, -2.001, 3.098], [-8.004, -2.001, 3.098], [-8.004, -8.004, 4.406], [-8.004, -4.002, 4.406], [-4.002, -8.004, 4.406], [-4.002, -4.002, 4.406], [-8.004, -12.006, 4.406], [0.0, 0.0, 4.406], [-10.015, -7.97, 5.656], [-1.992, -3.984, 5.741], [-5.999, -8.017, 5.768], [-6.004, -3.999, 5.698], [-10.021, -12.057, 5.772], [-5.986, -12.014, 5.705], [-10.058, -9.944, 7.179], [-1.87, -1.96, 7.295], [-6.035, -5.956, 7.271], [-6.034, -2.1, 7.356], [-2.08, -6.027, 7.255], [-5.986, -10.072, 7.301], [-3.927, -1.965, 8.741], [-8.05, -6.119, 8.765], [-4.05, -5.92, 8.869], [-8.101, -10.014, 8.792], [-7.975, -2.122, 9.011], [-3.966, -9.921, 8.89], [-7.566, -8.078, 10.124], [-4.231, -0.076, 10.079], [-4.776, -7.988, 10.158], [-7.506, -0.031, 10.055], [-8.577, -4.583, 10.452], [-3.1, -3.245, 10.487], [-9.894, -10.2, 10.83], [-10.02, -7.856, 10.908], [-1.918, -0.128, 10.91], [-3.206, -5.886, 11.069], [-6.202, -2.674, 11.851], [-8.385, -2.034, 11.714], [-5.783, -0.433, 12.287], [-6.422, -7.425, 12.365], [-7.469, -11.106, 12.537], [-1.861, -4.004, 12.52], [-9.062, -6.409, 12.557], [-4.472, -11.498, 12.586], [-3.574, -8.204, 12.611], [-8.55, -8.795, 12.623], [-6.928, -4.809, 12.574], [-2.692, -1.501, 12.678], [-4.356, -3.602, 12.756], [-4.679, -5.973, 12.779], [-5.673, -9.518, 13.12], [-10.42, -10.271, 13.146], [-2.807, -5.849, 14.366], [-6.377, -2.616, 14.383], [-7.165, -0.231, 14.555], [-1.255, -1.802, 14.538], [-8.495, -4.27, 14.526], [-9.983, -8.263, 14.697], [-6.132, -11.476, 14.706], [-7.88, -6.675, 14.64], [-4.952, -7.552, 14.646], [-4.254, -1.083, 14.596], [-5.694, -5.063, 14.684], [-8.981, -10.736, 14.879], [-4.05, -9.88, 14.888], [-7.087, -9.075, 14.908], [-3.376, -3.412, 14.753], [-5.768, -0.746, 16.667], [-7.892, -2.248, 16.601], [-2.038, -3.809, 16.664], [-8.541, -8.58, 16.844], [-10.572, -10.258, 16.875], [-4.689, -11.913, 16.763], [-2.808, -1.497, 16.754], [-5.015, -3.043, 16.728], [-7.192, -4.579, 16.698], [-9.362, -6.155, 16.648], [-3.43, -7.765, 16.715], [-5.549, -9.435, 16.886], [-7.62, -11.116, 16.871], [-4.239, -5.388, 16.688], [-6.412, -6.962, 16.714], [-7.213, -0.32, 18.816], [-1.341, -1.906, 18.842], [-3.549, -3.442, 18.91], [-9.956, -8.107, 18.816], [-4.04, -9.807, 18.823], [-6.149, -11.52, 18.874], [-4.29, -1.149, 18.86], [-6.427, -2.706, 18.862], [-8.618, -4.227, 18.836], [-2.802, -5.74, 18.804], [-4.893, -7.317, 18.81], [-6.993, -8.955, 18.865], [-9.104, -10.661, 18.851], [-5.721, -4.989, 18.893], [-7.853, -6.511, 18.823], [-4.644, -11.884, 20.843], [-2.744, -1.55, 20.946], [-4.974, -3.063, 21.121], [-3.408, -7.754, 20.879], [-5.508, -9.399, 20.787], [-7.526, -11.078, 20.901], [-5.652, -0.705, 20.876], [-7.827, -2.283, 20.977], [-2.058, -3.857, 21.076], [-4.299, -5.416, 21.004], [-6.36, -6.97, 20.962], [-8.427, -8.512, 20.885], [-10.426, -10.22, 20.762], [-7.172, -4.643, 21.086], [-9.349, -6.121, 20.931]]}}], "notes_on_the_results": {"notes": ["in cells 1, 2, 3 and 4 the two interfaces together are rich in the semiconductor's anions, as the search could choose among a face's endings and add atoms; a real contact with fewer to draw on could have another barrier", "in 3 of its 4 cells the two crystals have mixed, so the interface isn't abrupt: the barrier there is that of the mixed layer found, and not of the contact's own crystal and face, and the interface energy includes the heat of that reaction, as far as this thin cell and short search let it go", "the search could add or remove atoms at the chemical potentials given, as if from a reservoir, and the interface energy includes what that gained; had the two crystals been their only source, with pure elements left over or the alloy's proportions shifted, the same cells would give −0.26 J/m², or less if those elements reacted in turn", "along (001) this ordered alloy is a stack of pure planes, and the search tried only three of each face's four endings, so which parent compound's layer meets the contact, and a surplus of up to a plane, may come from that limit or from only a slight preference"]}, "run_times": ["structure search with the learned potential PET-MAD, 7 runs (107 to 202 atoms): 333 to 804 s each on 16 vCPUs (AMD EPYC, Intel Xeon).", "r²SCAN relaxation in our DFT code, 4 runs (107 to 202 atoms): 168 to 557 s each on 16 vCPUs (AMD EPYC).", "r²SCAN single point in our DFT code (164 atoms): 464 s on 60 vCPUs (AMD EPYC).", "r²SCAN single point in our DFT code (107 atoms): 271 s on 16 vCPUs (Intel Xeon).", "r²SCAN single point in our DFT code, 2 runs (165 to 202 atoms): 135 to 180 s each on 60 vCPUs (AMD EPYC)."]}